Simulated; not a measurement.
{"formula": "ScCoRuGe", "space_group": "F-43m", "property": "optical response and colour of a metal", "method": {"name": "r²SCAN", "program": "dft", "known_error": "In our tests on 21 metals, its reflectance near 633 nm missed the measured one by 4 percentage points in the median, but by 19 to 28 in copper, TiN and AuAl₂, and in an earlier test by 38 in VN."}, "notes": ["The spectrum is that of independent particles, without local fields or spin–orbit coupling. The free electrons' damping isn't calculated, but taken as 0.1 eV. The transitions between bands are smeared by 0.1 eV, and their lifetimes, which would smooth peaks and dips, are left out.", "A reflectance is a flat surface's at normal incidence, and the colour is that of its mirror reflection in daylight. They and ε are means over polarisations. The film is free-standing and has that mean ε, and the sunlight is AM1.5G. The sphere is far smaller than the wavelength, and a value for a range is a mean over photon energy. The dip is the lowest clear local minimum from 390 to 750 nm, and its place is only rough.", "The lowest plasmon is taken as the first energy at which ε₁ rises through zero with an ε₂ under 2, or under 5 if that zero is sharp. The strongest peak of energy loss can lie far higher. Over 8 eV ε₁ often grazes zero, so the plasmon can be many eV wide, and another zero could have counted. Its energy hasn't been tested against measurement.", "The remaining notes are on the crystal's structure and ground state.", "r²SCAN puts the magnetic metals Cr, Fe and Co too low in energy beside many of their compounds, so one that has been made can seem unstable, most of all where that element is among its competing phases."], "structure": {"cell": {"a": 6.032}, "sites": [["Sc", "4a", 0, 0, 0], ["Co", "4c", 0.25, 0.25, 0.25], ["Ru", "4d", 0.75, 0.75, 0.75], ["Ge", "4b", 0.5, 0.5, 0.5]], "relaxed_in": "r²SCAN", "starting_structure": "a calculated one from the Open Quantum Materials Database"}, "values": {"unscreened_plasma_energy_of_free_electrons_eV": 1.52, "lowest_plasmon_eV": 17.25, "interband_onset_eV": null, "reflectance_percent": {"450 nm": 51, "550 nm": 44, "633 nm": 52, "650 nm": 53}, "permittivity_at_633_nm": {"ε1": 4.0, "ε2": 21}, "dip_in_reflectance": {"wavelength_nm": 550, "reflectance_percent": 44}, "interband_ε2": {"0.5 eV": 24, "0.75 eV": 18, "1 eV": 29, "1.25 eV": 30, "1.5 eV": 30, "2 eV": 19, "3 eV": 18, "5 eV": 14}, "colour_CIELAB": {"L*": 74, "a*": 5, "b*": -4, "C*": 7}, "sunlight_absorbed_by_an_opaque_piece_percent": 48, "daylight_through_a_10_nm_film_percent": 25, "absorption_of_a_small_sphere_in_water_um2_per_um3": {"400 to 700 nm": 11, "700 to 1350 nm": 3.2}, "mean_interband_ε2_from_800_to_2500_nm": 25}, "ground_state": {"method": "r²SCAN", "program": "dft", "energy_above_hull_meV_per_atom": 163, "magnetic_order": "none"}, "notes_on_the_results": {"notes": ["The mean ε₁ first rises through zero at 0.17 eV, but with an ε₂ of 60 that is too damped to count as a plasmon. The lowest zero that is sharp, or has little loss, is the plasmon at 17.25 eV.", "Up to 8 eV, the mean ε₂ of the transitions between bands has local peaks of 30 at 1.2 eV, 21 at 2.7 eV, 20 at 4.6 eV and 8.4 at 7.5 eV. It is already over 1 at 0.3 eV, the lowest energy that is looked at, so no onset is given. A clear window, in which it stays under 1 just above the plasmon, is looked for only where the plasmon lies under 5 eV.", "Between 0.5 and 5 eV, a small sphere of it in water absorbs with its most prominent peak at 3.16 eV, where its cross-section for each volume is 24 μm² per μm³ and ε is 1.6 + 12i. By 5 eV that cross-section has risen further, to 37. The sphere's plasmon needs ε₁ near −3.5 and a small ε₂."]}, "run_times": {"this_property": ["r²SCAN single point with independent-particle optics (4 atoms, 10×10×10 k-mesh, 63 bands, k·p interpolation between the k-points): 27 s on 4 vCPUs (AMD EPYC)."]}}